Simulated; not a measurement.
{"formula": "Cr2RuRh", "space_group": "Pmmn", "property": "orbital make-up of the electronic states", "method": {"name": "r²SCAN, with Löwdin's projections of the states", "program": "our DFT code", "known_error": "In our tests on 61 crystals, our DFT code and VASP agreed within 0.05 eV on a centre and 1 point on a share nine times in ten, but another choice of orbitals often changes a share by 10 to 60% of itself, and typically moves a centre by 0.1 eV, or by 0.3 for an early metal's d and 0.7 for a metal's p."}, "notes": ["Our DFT code projects the states on free atoms' orbitals, made orthogonal by Löwdin's method, and our own script averages over energy, so counts and shares are approximate.", "A shell's centre is the mean energy of the middle 80% of its filled states, over all its element's atoms, and its marks are the means around their 10% and 90% points. Its count includes its share of the bonds, so a formally empty shell has one too.", "Energies are from the Fermi level, and states are counted down to −12 eV, or −17 for Cr 3d. A shell may have gaps between its marks, so its centre is a mean and needn't be a level. Weight in a distant band can pull a mark far out, and the centre too.", "Densities of states are of both spins, and are converged to about 5%, except beside narrow peaks and in dips. Those at the Fermi level are averaged over about 0.1 eV, so beside a steep edge they take in its tail.", "The rest of the states lies in shells that aren't named, such as most elements' outer s, or in no orbital, as between the atoms. Most metals' empty p shells aren't projected on, so their neighbours' counts and shares take in part of that weight.", "The remaining notes are on the crystal's structure and ground state.", "r²SCAN puts the magnetic metals Cr, Fe and Co too low in energy beside many of their compounds, so one that has been made can seem unstable, most of all where that element is among its competing phases.", "r²SCAN can give a metal moments that are too large, or that the real one lacks, and can choose the wrong order.", "r²SCAN's large moments on Cr made several metals' volumes over 5% too large in our tests."], "caution": "The crystal's structure or ground state is in some doubt; see the notes after the results.", "structure": {"origin_choice": 2, "cell": {"a": 4.278, "b": 5.498, "c": 4.54}, "sites": [["Cr", "4e", 0.25, 0.501, 0.1805], ["Ru", "2a", 0.25, 0.25, 0.692], ["Rh", "2b", 0.25, 0.75, 0.6845]], "relaxed_in": "r²SCAN", "starting_structure": "a calculated one from the Alexandria database"}, "values": {"filled_shells": {"Cr 3d": {"electrons_per_atom": 4.9, "centre_eV": -2.1, "lower_mark_eV": -4.5, "upper_mark_eV": -0.5}, "Ru 4d": {"electrons_per_atom": 7.4, "centre_eV": -2.63, "lower_mark_eV": -4.7, "upper_mark_eV": -0.6}, "Rh 4d": {"electrons_per_atom": 8.3, "centre_eV": -3.02, "lower_mark_eV": -4.8, "upper_mark_eV": -0.8}}, "states_at_the_fermi_level_per_eV_per_atom": 0.69, "mean_states_per_eV_per_atom_in_ranges_from_the_fermi_level": {"−1.5 to 0 eV": 1.4, "−0.3 to 0 eV": 0.89, "0 to 0.3 eV": 0.57, "0 to 1.5 eV": 0.78}, "shares_at_the_fermi_level_percent": {"Cr 3d": 44, "Ru 4d": 26, "Rh 4d": 17, "the rest": 13}, "states_at_the_fermi_level_per_eV_per_atom_of_its_element": {"Cr 3d": 0.61, "Ru 4d": 0.72, "Rh 4d": 0.47}}, "ground_state": {"method": "r²SCAN", "program": "our DFT code", "energy_above_hull_meV_per_atom": 55, "magnetic_order": "antiferromagnetic"}, "notes_on_the_results": {"notes": ["Within 1.5 eV of the Fermi level the density of states, per eV and atom and averaged over about 0.1 eV, is highest (1.67) at the lower end of that range. Within 1.5 eV of the Fermi level it is lowest (0.55) at +0.20 eV.", "The remaining notes are on the crystal's structure and ground state.", "In its magnetic order, a distortion strains the crystal by up to 0.3% and shifts atoms by up to 0.04 Å, which is averaged out in the structure that is given."]}, "run_times": {"this_property": ["Our DFT code, r²SCAN single point with density of states (16 atoms, 252 k-points, 1,452-point k-mesh for the density of states, spin-polarised): 1.8 min on 16 vCPUs (AMD EPYC)."]}}